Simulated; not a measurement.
{"material": "amorphous SiO₂/largely crystalline HfO₂ with an oxide layer of 75% Ti and 25% Pr", "family": "dipole layers between amorphous silica and largely crystalline hafnia", "design": {"dopant": "Ti", "codopant": "Pr", "share": 25}, "added_cations_1e14_per_cm2": {"Pr": 1.81, "Ti": 5.44}, "method": "Learned potentials made this structure. NEP89 quenched the two films, and PET-MAD relaxed them, and then, with every mass set to 25 u, melted the middle of the stack at 5000 K, held it at 3200 K for 4.5 ps, cooled it to 1400 K in 9 ps and then to 100 K, and relaxed it. r²SCAN in our DFT code at 500 eV (PAW, Γ point, dipole correction) then relaxed it for up to 12 steps, towards 0.12 eV/Å. Atoms tagged 0 stayed where the potentials put them, and those tagged 2 moved as one body. The undoped stacks' and crystalline oxides' values were calculated beforehand in our DFT code, with the same PAW files. A threshold shift is the vacuum step of a blank, which is the same stack with a layer of HfO₂, less this stack's. The learned potential is poor for open 4f shells, so it melted La in place of Pr, and only the DFT relaxation tells the two apart. There Pr is trivalent, with its 4f electrons held in the core, so their levels are left out of the gap.", "check_against_measurements": "This method missed its check: for six elements, differences between mean shifts were 0.32 V off, where 0.25 was allowed and predicting no change gives 0.44. That supports a large change's direction, and not its size. The other quantities are unchecked. No measured shift was compared for Pr. Measured with Ti alone, in other stacks: about +0.25 V for 1 nm of its oxide (Maeng et al., Applied Physics Letters 96, 082905, 2010).", "limits": "There is no silicon channel, gate metal or fixed charge, and the layer was put at the interface by hand. The potentials have no explicit long-range electrostatics. PET-MAD's energies favour large dipoles more than r²SCAN's do, so it probably exaggerates differences between layers. The slab's free faces can set its gap. The melt's height is fixed by an assumed volume for each oxide, which the added thickness mostly repeats.", "note": "This is one small glass. Its step scatters from glass to glass by 0.6 to 1.2 V, depending on the layer, so only the mean of many is a prediction. A state's shares are as our DFT code divides it among the atoms, and another division would give other shares.", "caution": "Some of these results are doubtful; see the notes after them.", "zero_of_the_shifts": "The blank only adds HfO₂ to HfO₂, which should shift nothing, yet its vacuum step lies 0.26 ± 0.05 V from that of the stack with no layer, for an unknown cause. So the zero of these shifts is unsure by about that much, and those from the blank were mostly more negative than the measured ones. This layer's mean shift is negative from the blank and positive from the stack with no layer, so the calculation doesn't show which way it moves a threshold.", "threshold_shift_of_all_cells_V": {"mean": -0.144, "standard_error": 0.068, "cells": 127, "mean_from_the_stack_with_no_layer": 0.122}, "r2SCAN": {"vacuum_step_hafnia_less_silica_eV": -0.621, "slab_gap_eV": 2.838, "highest_filled_state_shares": {"O": 0.95, "Si": 0.0, "Hf": 0.05, "Ti": 0.0, "Pr": 0.0}, "lowest_empty_state_shares": {"O": 0.18, "Si": 0.01, "Hf": 0.02, "Ti": 0.79, "Pr": 0.0}, "threshold_shift_V": -0.762, "largest_force_left_eV_per_angstrom": 0.428, "dopants": {"Pr": {"effective_coordination_number": 5.1, "oxygen_bond_angstrom": 2.398, "share_of_its_oxygens_on_Si": 0.67, "share_of_its_oxygens_on_Hf": 0.44}, "Ti": {"effective_coordination_number": 4.88, "oxygen_bond_angstrom": 1.911, "share_of_its_oxygens_on_Si": 0.22, "share_of_its_oxygens_on_Hf": 0.78}}, "Si_O_Si_bridges": 42, "oxygens_on_one_Si": 12, "O_O_bonds": 0}, "structure_from_the_learned_potentials": {"cell_angstrom": [10.5, 10.5, 29.0], "elements": "O O O O O O O O Si O Si O O O Si O Si O O Si O Si O O Si Si Si O O O Si O O O Si O Si O O O Si O O O O O O O O Si Si Si Si O Si O O O O Si O O Si O Si O Si O O O Si Si Hf O O Hf Hf O O O O Hf O O O O O Hf O Hf O O O O Hf O O Hf O Hf O Hf O O O O O O Hf O O O O Hf Hf Hf O Hf O O Hf O O O Hf O Hf O O O Hf Hf O O Hf O Hf O O O Hf O Hf O Ti O O O O O O Ti O O O O O Ti O Pr Ti O Pr O O Ti Ti", "tags": "00101010110110110010100000011110010101010110100010100010111100111010101121212222121221211112112121121212221122221211212211212212212211211112121111111111111111111111111", "positions_angstrom": [[5.346, 7.885, 5.48], [6.791, 5.822, 5.881], [7.969, 9.522, 10.154], [0.037, 2.566, 6.696], [5.496, 3.707, 11.445], [3.437, 4.273, 8.115], [5.88, 6.215, 12.04], [1.665, 0.792, 5.728], [6.05, 0.035, 12.641], [8.23, 1.499, 10.444], [1.586, 2.216, 6.49], [7.304, 4.963, 9.964], [1.724, 10.013, 10.357], [2.336, 8.826, 7.227], [8.355, 0.322, 9.303], [1.923, 3.867, 9.824], [7.77, 0.373, 6.329], [4.191, 5.452, 5.857], [3.897, 8.542, 15.184], [1.474, 7.513, 7.703], [5.316, 1.139, 11.751], [8.383, 5.905, 6.15], [7.542, 0.557, 7.925], [5.347, 9.317, 7.677], [9.937, 8.491, 5.94], [5.214, 8.133, 8.791], [2.143, 9.734, 5.866], [9.06, 2.486, 12.785], [4.194, 5.757, 18.159], [3.954, 8.573, 9.681], [0.389, 0.428, 10.319], [5.153, 6.782, 7.876], [8.458, 3.424, 8.016], [3.156, 2.564, 12.164], [2.932, 2.97, 8.93], [0.673, 4.963, 16.083], [5.375, 6.476, 6.279], [5.915, 9.119, 11.852], [8.534, 5.994, 7.776], [2.571, 8.078, 11.833], [9.028, 3.075, 6.518], [10.11, 0.149, 11.773], [9.858, 4.539, 9.87], [8.937, 9.77, 6.03], [0.844, 3.968, 12.148], [9.098, 7.178, 5.404], [3.725, 9.862, 5.424], [1.899, 6.135, 6.923], [9.96, 0.098, 9.03], [8.52, 4.809, 8.886], [3.412, 9.592, 16.333], [2.922, 4.879, 6.684], [5.168, 9.394, 6.048], [10.449, 7.977, 7.395], [7.115, 8.447, 10.991], [0.84, 8.941, 5.161], [6.415, 7.696, 9.756], [0.46, 2.027, 10.367], [8.087, 7.649, 12.027], [2.14, 3.473, 13.08], [6.382, 10.398, 5.615], [2.355, 1.893, 7.877], [2.472, 8.509, 10.292], [4.086, 2.248, 9.768], [8.759, 1.149, 11.976], [8.192, 1.866, 5.821], [4.514, 2.445, 11.317], [2.261, 3.598, 5.893], [1.647, 7.48, 9.324], [8.988, 4.465, 5.666], [0.532, 3.645, 10.578], [6.588, 4.886, 11.432], [3.827, 2.402, 23.413], [3.92, 4.151, 20.08], [2.538, 4.155, 23.783], [0.351, 4.298, 17.983], [1.162, 4.154, 22.314], [0.04, 9.405, 22.017], [7.82, 5.898, 21.823], [7.814, 9.399, 21.822], [1.614, 2.418, 14.199], [3.824, 9.402, 23.414], [3.038, 8.888, 17.712], [5.293, 5.903, 22.016], [4.978, 7.652, 23.835], [10.381, 7.81, 16.383], [2.566, 9.403, 21.831], [6.152, 9.068, 15.442], [8.974, 5.72, 14.465], [7.921, 5.941, 19.725], [5.447, 10.368, 14.083], [7.784, 7.651, 23.775], [1.438, 0.874, 20.206], [4.739, 0.05, 16.668], [1.161, 7.655, 22.315], [1.406, 7.649, 20.195], [2.533, 0.653, 23.785], [10.496, 7.646, 18.541], [0.716, 9.59, 18.646], [3.83, 5.902, 23.411], [1.389, 2.317, 17.73], [6.413, 4.154, 22.309], [9.348, 2.851, 18.247], [10.224, 7.655, 23.839], [4.98, 4.153, 23.836], [2.536, 7.655, 23.787], [6.708, 4.287, 20.199], [6.318, 0.038, 19.343], [9.072, 9.402, 23.406], [2.57, 5.906, 21.83], [0.042, 2.405, 22.017], [5.288, 9.405, 22.019], [9.144, 7.637, 20.048], [9.074, 2.404, 23.407], [2.791, 5.966, 19.703], [2.54, 9.392, 19.612], [4.976, 0.654, 23.838], [0.818, 1.508, 15.756], [7.783, 0.655, 23.771], [10.223, 0.654, 23.835], [10.375, 1.057, 18.903], [9.785, 0.68, 17.007], [7.786, 4.156, 23.784], [5.89, 8.305, 17.289], [6.406, 0.654, 22.306], [7.816, 2.412, 21.823], [7.907, 9.327, 19.65], [0.045, 5.906, 22.022], [10.227, 4.152, 23.837], [6.585, 7.584, 20.05], [1.159, 0.654, 22.313], [9.074, 5.902, 23.409], [6.532, 2.423, 17.868], [7.298, 3.158, 15.113], [6.408, 7.654, 22.305], [3.926, 7.705, 19.802], [5.443, 4.129, 18.666], [8.744, 8.869, 17.866], [1.328, 4.026, 19.887], [2.568, 2.4, 21.832], [2.774, 2.47, 19.631], [5.29, 2.405, 22.018], [8.131, 2.037, 16.677], [8.957, 0.438, 19.998], [5.218, 0.958, 18.218], [1.424, 6.098, 18.259], [6.625, 5.808, 18.181], [8.1, 8.465, 14.901], [7.668, 4.761, 12.674], [7.504, 0.119, 16.155], [1.255, 7.243, 14.086], [5.325, 7.245, 18.546], [2.942, 4.739, 13.624], [7.643, 0.315, 12.764], [4.138, 2.6, 18.122], [9.432, 5.649, 18.45], [2.242, 0.01, 15.676], [8.636, 3.699, 14.128], [6.062, 7.164, 14.417], [3.864, 6.736, 13.411], [7.5, 6.638, 13.452], [3.79, 0.572, 19.441], [1.407, 9.428, 13.524], [10.289, 10.383, 14.789], [9.713, 2.811, 15.464], [0.116, 6.408, 15.216], [9.124, 9.451, 16.056]]}, "structure_after_r2SCAN": {"cell_angstrom": [10.5, 10.5, 29.0], "elements": "O O O O O O O O Si O Si O O O Si O Si O O Si O Si O O Si Si Si O O O Si O O O Si O Si O O O Si O O O O O O O O Si Si Si Si O Si O O O O Si O O Si O Si O Si O O O Si Si Hf O O Hf Hf O O O O Hf O O O O O Hf O Hf O O O O Hf O O Hf O Hf O Hf O O O O O O Hf O O O O Hf Hf Hf O Hf O O Hf O O O Hf O Hf O O O Hf Hf O O Hf O Hf O O O Hf O Hf O Ti O O O O O O Ti O O O O O Ti O Pr Ti O Pr O O Ti Ti", "tags": "00101010110110110010100000011110010101010110100010100010111100111010101121212222121221211112112121121212221122221211212211212212212211211112121111111111111111111111111", "positions_angstrom": [[5.346, 7.885, 5.48], [6.791, 5.822, 5.881], [8.294, 9.346, 9.955], [0.037, 2.566, 6.696], [5.125, 4.0, 11.233], [3.437, 4.273, 8.115], [5.698, 6.38, 11.927], [1.665, 0.792, 5.728], [6.041, 0.159, 12.498], [8.164, 1.378, 10.436], [1.586, 2.216, 6.49], [7.247, 4.979, 9.909], [1.73, 10.053, 10.312], [2.336, 8.826, 7.227], [8.434, 0.287, 9.244], [1.92, 3.891, 9.81], [7.77, 0.373, 6.329], [4.191, 5.452, 5.857], [3.447, 8.514, 14.944], [1.474, 7.513, 7.703], [5.456, 1.529, 11.917], [8.383, 5.905, 6.15], [7.542, 0.557, 7.925], [5.347, 9.317, 7.677], [9.937, 8.491, 5.94], [5.214, 8.133, 8.791], [2.143, 9.734, 5.866], [9.006, 2.546, 12.699], [3.409, 5.741, 17.794], [3.948, 8.546, 9.677], [0.416, 0.5, 10.29], [5.153, 6.782, 7.876], [8.458, 3.424, 8.016], [3.048, 2.542, 12.187], [2.932, 2.97, 8.93], [0.323, 4.867, 15.761], [5.375, 6.476, 6.279], [6.024, 9.544, 11.323], [8.534, 5.994, 7.776], [2.501, 8.11, 11.798], [9.028, 3.075, 6.518], [10.102, 0.164, 11.726], [9.845, 4.578, 9.868], [8.937, 9.77, 6.03], [0.822, 4.072, 12.137], [9.098, 7.178, 5.404], [3.725, 9.862, 5.424], [1.899, 6.135, 6.923], [10.047, 0.269, 8.937], [8.52, 4.809, 8.886], [2.981, 9.5, 16.153], [2.922, 4.879, 6.684], [5.168, 9.394, 6.048], [10.449, 7.977, 7.395], [7.197, 8.546, 10.829], [0.84, 8.941, 5.161], [6.469, 7.705, 9.676], [0.455, 2.088, 10.435], [7.92, 7.721, 12.018], [2.006, 3.414, 13.114], [6.382, 10.398, 5.615], [2.355, 1.893, 7.877], [2.457, 8.542, 10.261], [4.006, 2.177, 9.81], [8.735, 1.146, 11.969], [8.192, 1.866, 5.821], [4.41, 2.566, 11.334], [2.261, 3.598, 5.893], [1.63, 7.49, 9.32], [8.988, 4.465, 5.666], [0.532, 3.708, 10.582], [6.366, 5.025, 11.29], [3.026, 2.257, 23.025], [3.16, 4.057, 19.669], [1.737, 4.01, 23.395], [-0.379, 4.155, 17.598], [0.361, 4.009, 21.926], [-0.762, 9.26, 21.629], [7.018, 5.752, 21.435], [7.013, 9.254, 21.434], [1.313, 2.308, 14.079], [3.023, 9.257, 23.026], [2.772, 8.632, 17.494], [4.492, 5.758, 21.628], [4.177, 7.507, 23.446], [9.92, 7.773, 16.042], [1.765, 9.258, 21.443], [5.728, 8.994, 15.309], [8.618, 5.721, 14.342], [7.134, 5.81, 19.318], [5.2, 10.091, 13.723], [6.983, 7.506, 23.387], [0.717, 0.708, 19.861], [4.277, -0.008, 16.388], [0.36, 7.51, 21.927], [0.633, 7.525, 19.827], [1.732, 0.507, 23.397], [9.777, 7.54, 18.211], [0.184, 9.433, 18.2], [3.028, 5.757, 23.023], [0.761, 2.205, 17.478], [5.612, 4.009, 21.92], [8.666, 2.663, 18.051], [9.423, 7.51, 23.45], [4.179, 4.008, 23.448], [1.735, 7.51, 23.399], [5.92, 4.168, 19.773], [5.598, 0.157, 19.294], [8.271, 9.257, 23.018], [1.768, 5.761, 21.442], [-0.759, 2.26, 21.629], [4.487, 9.26, 21.63], [8.313, 7.515, 19.612], [8.273, 2.258, 23.019], [2.011, 5.817, 19.355], [1.869, 9.261, 19.31], [4.174, 0.509, 23.45], [0.325, 1.432, 15.539], [6.981, 0.51, 23.383], [9.422, 0.508, 23.447], [9.657, 0.882, 18.613], [9.219, 0.603, 16.671], [6.984, 4.011, 23.396], [5.549, 8.464, 17.333], [5.604, 0.509, 21.918], [7.015, 2.266, 21.435], [7.022, 9.138, 19.16], [-0.756, 5.76, 21.634], [9.426, 4.007, 23.449], [5.764, 7.445, 19.728], [0.358, 0.509, 21.925], [8.273, 5.756, 23.021], [5.866, 2.373, 17.456], [6.908, 3.078, 14.769], [5.607, 7.509, 21.917], [3.177, 7.539, 19.616], [4.674, 4.095, 18.251], [8.184, 8.796, 17.471], [0.575, 3.92, 19.515], [1.766, 2.255, 21.443], [2.041, 2.34, 19.267], [4.489, 2.26, 21.63], [7.543, 1.972, 16.398], [8.243, 0.114, 19.567], [4.608, 0.937, 17.981], [0.645, 5.976, 17.923], [5.827, 5.794, 17.788], [7.628, 8.404, 14.61], [7.363, 4.782, 12.565], [7.009, 0.057, 15.857], [1.035, 7.127, 13.862], [4.468, 7.27, 18.231], [2.829, 4.585, 13.805], [7.623, 0.365, 12.83], [3.469, 2.478, 17.794], [8.661, 5.472, 18.037], [1.748, -0.114, 15.618], [8.315, 3.734, 13.965], [5.656, 7.029, 14.422], [3.583, 6.613, 13.328], [7.165, 6.718, 13.399], [3.046, 0.454, 19.044], [1.228, 9.345, 13.446], [9.915, 10.326, 14.509], [9.29, 2.898, 15.464], [-0.173, 6.338, 14.96], [8.72, 9.388, 15.74]]}, "notes_on_the_results": {"known_limit": "Where our DFT code holds a lanthanide's 4f shell in the core, it uses pslibrary's PAW files with an added f projector. That projector was set by agreement with VASP, so a repeat in VASP isn't wholly independent. "}, "run_times": ["melt and quench of 2 cells with the learned potential PET-MAD, 64 runs (167 atoms): 2,218 to 6,392 s each on 4 vCPUs (AMD EPYC, Intel Xeon).", "r²SCAN relaxation in our DFT code, 128 runs (167 atoms): 130 to 1,013 s each on 16 vCPUs (AMD EPYC, Intel Xeon).", "HSE06 single point in our DFT code, 4 runs (167 atoms): 500 to 757 s each on 16 vCPUs (AMD EPYC)."]}